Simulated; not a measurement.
{"formula": "Rb2Bi2(SeO3)3F2", "space_group": "Cm", "property": "point defect", "of": {"defect": "Bi vacancy", "site": ["Bi", "2a", 0.7115, 0, 0.1821]}, "method": {"name": "r²SCAN supercell at one k-point, searched from several starting structures in PBEsol, corrected for its size, and set against HSE06's band edges", "program": "VASP 6.6.1, with our DFT code for the band edges and the permittivity, and pydefect 0.10.1 for the correction"}, "notes": ["The band edges are HSE06's, by our DFT code, 4.5 eV apart. Aligned by the mean electrostatic potential, HSE06's valence-band top lies 0.51 eV below r²SCAN's, and its conduction-band bottom 0.27 eV above r²SCAN's, whose gap is 3.75 eV with the supercell's settings. These values leave out spin–orbit coupling, which narrows the ground state's gap by 0.69 eV. Unless it is said below, a deep level stays put while those edges move, so its depth changes by that edge's shift.", "Only the nearest neighbours are listed, so longer bonds may be left out.", "The remaining notes are on the crystal's structure and ground state.", "With spin–orbit coupling a gap in r²SCAN is usually too narrow, so it needn't be nearer the real one than the gap without."], "caution": "Some of these results are doubtful; see the notes after them.", "values": {"stable_charges": null, "transition_levels": null, "formation_energy_with_fermi_level_at_valence_band_top_eV": null, "formation_energy_with_fermi_level_in_mid_gap_eV": null}, "structure": {"cell": {"a": 13.189, "b": 5.971, "c": 7.719, "beta": 92.91}, "sites": [["Rb", "2a", 0, 0, 0], ["Rb", "2a", 0.4246, 0, 0.3419], ["Bi", "2a", 0.1151, 0, 0.5226], ["Bi", "2a", 0.7115, 0, 0.1821], ["Se", "2a", 0.3088, 0, 0.8973], ["Se", "2a", 0.6117, 0, 0.7498], ["Se", "2a", 0.8432, 0, 0.5623], ["O", "2a", 0.1878, 0, 0.8135], ["O", "2a", 0.5843, 0, 0.9635], ["O", "2a", 0.9415, 0, 0.4246], ["O", "4b", 0.0378, 0.2849, 0.6683], ["O", "4b", 0.2723, 0.2842, 0.4775], ["O", "4b", 0.3092, 0.2237, 0.0357], ["F", "4b", 0.0973, 0.2522, 0.2669]], "relaxed_in": "r²SCAN", "starting_structure": "a measured one from the Crystallography Open Database"}, "ground_state": {"method": "r²SCAN", "program": "our DFT code", "energy_above_hull_meV_per_atom": 0, "magnetic_order": "none"}, "notes_on_the_results": {"notes": ["Charges from +3 to −3 were calculated, in a supercell of 54 atoms whose images lie 9.8 Å apart. There, at one mean-value k-point, away from Γ, VASP relaxed 58 defect structures with PBEsol, and then, with r²SCAN, the best at each charge that the defect held. A relaxation stops, often at its first step in the second functional, once it is predicted to gain under 4 meV more in the first or 8 meV in the second, and that gain is counted. One that runs out of steps may have up to 50 meV left. The size correction (after Kumagai and Oba) uses a static permittivity of 11 to 39 by axis. Of two sites it is on the one that is lowest at a charge of −3, by 0.03 eV in PBEsol. Its other charges were started only there, and on another site its levels may differ.", "The defect's levels aren't settled, since at a charge of +3 and +1 the whole cell rearranged. Started from the same rearrangement, the perfect supercell gains nothing that matters in PBEsol, so the rearrangement is the defect's own, and reaches too far for this cell.", "The study goes on without counting those runs of the defect, so none of the numbers below is settled. As the Fermi level rises through the gap, the defect's charge goes from +1 to 0, then −2, then −3. (+1/0) lies 0.50 eV above the valence-band top and 4.03 eV below the conduction-band bottom. (0/−2) isn't settled: at a charge of −1, a further hole may well be held like the one before it, but this method can't show by how much. The charge of 0 may not be stable at all, since the state at a charge of −1 may lie lower. (−2/−3) lies 1.63 eV above the valence-band top and 2.90 eV below the conduction-band bottom: its hole traps itself on and around one Se (one with 3 O neighbours). That comes from the closed shell's own orbital, counted from the band edge, which avoids the self-interaction that spreads such a carrier. This level moves with that edge, so HSE06's shift is no part of its depth. In our tests a carrier that spreads this far over its neighbours came out 0.2 to 0.3 eV too deep in a cell of the usual size.", "At a charge of −3, its 2 nearest F (at first 2.23 Å away) move about 0.15 Å outwards, and its 5 nearest O (at first 2.32 to 2.71 Å away) move by 0.3 to 0.6 Å outwards. At a charge of 0, with one unpaired electron and 93% of the atoms' spin on two O, one O atom nearby moves 3.0 Å, into the empty site, and then has 1 O at 1.30 Å. At a charge of +1, one F atom nearby moves 2.6 Å, and then has 1 Se at 1.86 Å, and two O have formed a bond of 1.24 Å. At a charge of −2 the defect has the trapped hole. 26% of its orbital is on one Se, with 65% in all on three O nearby. The Se's 3 bonds to O, of 1.69 to 1.74 Å, shorten by between 0.04 and 0.07 Å. The Se moves 0.19 Å relative to those neighbours.", "Formation energy, not settled: 0.65 eV with the Fermi level in mid-gap (3.76 eV at the valence-band top and −6.14 eV at the conduction-band bottom), under the conditions of growth that favour the defect most, with a chemical potential, counted from the element at 0 K, of −2.53 eV for Bi, in equilibrium with O₂ gas at 1000 K and 1 bar, elemental Se and solid RbSeO₂F from Alexandria. Under the conditions that favour it least, it costs 1.37 eV more. Where the energy is below zero, the defect would form until it had moved the Fermi level.", "At a charge of −2 the defect can capture an electron from the conduction-band bottom, which frees 2.90 eV. Its luminescence isn't settled, since its levels aren't, so these numbers are only for information. The atoms then move, by 6.0 amu^½ Å in mass-weighted distance, and give 1.32 eV to phonons, so the emission peaks at 1.58 eV. Of that relaxation, 0.53 eV is the correction for the cell's size, mostly for the ions' polarisation beyond it. The motion and its forces are only those within the cell. By the forces that set off that motion, the phonons' mean energy is 59 meV, and so the Huang–Rhys factor is 22. That makes the band 0.66 eV wide at half its height in the cold, and 0.73 eV at 300 K. The two states' parabolas cross 0.47 eV up, which is the classical barrier to capture without light. Any error in HSE06's gap passes into these energies.", "At a charge of +3, +1 and −1 at least one starting structure didn't settle, or rearranged the whole cell, and is left out. At a charge of −1 or above, the vacancy's holes can bond the anions around it in many ways. So further starting structures brought those anions together, or moved one towards the empty site. The most promising new structures, if any, were also relaxed in r²SCAN, and count where it finds them clearly lower. A still lower one isn't ruled out.", "These further numbers aren't settled. States at a charge of +3 and +1 aren't counted, since the whole cell rearranged. If they are counted, then by r²SCAN's own states, at +3, +2, +1, 0, −1, −2 and −3, without the trapped one, the metastable (−1/−2) lies 0.45 eV above the valence-band top, (+3/+1) lies 1.10 eV above the valence-band top and (+1/−3) lies 1.42 eV above the valence-band top.", "The remaining notes are on the crystal's structure and ground state.", "Without spin–orbit coupling, a wide gap in r²SCAN of an oxide of Bi is typically within about 10% of the measured edge of absorption."], "on_the_method": {"known_error": "This sort of defect wasn't checked systematically, but donors' levels deeper than 0.1 eV were 0.4 eV from measured ones on average, and anion vacancies' 0.6 eV; formation energies were 0.5 eV off for Schottky and Frenkel pairs, nearly all in halides, and a like calculation of neutral oxygen vacancies was 0.8 eV off."}}, "run_times": {"this_property": ["Our DFT code, r²SCAN single point (18 atoms, 36 k-points): 13 s on 4 vCPUs (AMD EPYC).", "Our DFT code, HSE06 single point with band energies (18 atoms, 30 k-points, bands at 3 k-points): 82 s on 16 vCPUs (AMD EPYC).", "Our DFT code, r²SCAN single point with band energies (18 atoms, 75 k-points, bands at 4 k-points): 53 s on 4 vCPUs (Intel Xeon).", "Our DFT code, r²SCAN DFPT Γ-point phonons, permittivity and Born charges with their ground state (18 atoms, 36 k-points, further k-points of its own for the field's response): 70 s on 16 vCPUs (AMD EPYC).", "pydefect, finite-size charge corrections, 78 runs: 2 to 5 s each on 4 vCPUs, summing to 3.3 min.", "Its runs, timed or not, include those on the perfect crystal, and any on an element, but not those behind its hull of competing phases."]}}